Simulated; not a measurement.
{"formula": "YZnAl", "space_group": "Pnma", "property": "relaxed structure and formation energy", "method": {"name": "r²SCAN", "program": "dft", "known_error": "On alloys and other crystals with few anions or none in our tests, it missed measured formation enthalpies by 0.05 eV per atom and volumes by 1.5% on average. Its competing phases and elements may have used any of our builds. Put on one zero, their energies agreed within 0.13 meV per atom in nine of ten, but about one magnetic run in fifty ended in another state."}, "notes": ["A learned potential took the relaxation's first steps, and DFT finished it. No distortion of lower symmetry was looked for, except any that an order of spins or orbitals brings, so the crystal may be unstable against one.", "The hull is built from a list of measured and predicted phases of these elements, in the same method. Most of those were relaxed by a learned potential and then loosely by DFT, which in a few left the potential's cell as it was.", "In our tests the cohesive energies of 22 transition metals missed by 0.4 eV per atom on average, and a compound carries its elements' errors in proportion.", "The states at the Fermi level are averaged over about 0.1 eV.", "The formation energy is relative to hcp Y (ferromagnetic in r²SCAN, unlike the real metal; the moments lower that metal by about 40 meV per Y atom), hcp Zn and fcc Al."], "caution": "Some of these results are doubtful; see the notes after them.", "structure": {"cell": {"a": 7.199, "b": 4.449, "c": 7.647}, "sites": [["Y", "4c", 0.0032, 0.25, 0.2185], ["Zn", "4c", 0.2949, 0.25, 0.9155], ["Al", "4c", 0.2078, 0.25, 0.5865]], "relaxed_in": "r²SCAN", "before_relaxation": {"source": "a guess, made by putting other elements into another crystal's structure, and relaxing or resizing it with learned potentials", "space_group": "Pnma", "cell": {"a": 7.208, "b": 4.464, "c": 7.613}, "sites": [["Y", "4c", 0.0041, 0.25, 0.2136], ["Zn", "4c", 0.3047, 0.25, 0.916], ["Al", "4c", 0.2066, 0.25, 0.587]]}}, "values": {"formation_energy_eV_per_atom": -0.52, "energy_above_hull_meV_per_atom": 0, "cohesive_energy_eV_per_atom": 3.58, "band_gap_eV": 0.0, "states_at_fermi_level_per_eV_per_atom": 0.44, "unenhanced_sommerfeld_coefficient_mJ_per_K2_per_mol_of_atoms": 1.04, "density_g_per_cm3": 4.92, "volume_Å3_per_atom": 20.41, "magnetic_order": "ferromagnetic", "kind_of_order_is_decided_in_this_method": true, "net_moment_μB_per_formula_unit": 0.3, "dimensions_of_bonding": 3, "is_polar": false, "nearest_neighbours_Å": {"Zn–Al": 2.58, "Y–Zn": 3.05}, "neighbours": {"Y": "6 Zn at 3.05 to 3.26 Å, 6 Al at 3.08 to 3.21 Å and 2 Y at 3.63 Å", "Zn": "4 Al (2 at 2.58, 1 at 2.59 and 1 at 2.97 Å) and 6 Y at 3.05 to 3.26 Å", "Al": "4 Zn (2 at 2.58, 1 at 2.59 and 1 at 2.97 Å) and 6 Y at 3.08 to 3.21 Å"}, "shortest_distances_of_other_pairs_Å": {"Zn–Zn": 3.92, "Al–Al": 3.96}, "lowest_mixture_of_other_formulas": [{"formula": "Y2Zn3Al", "space_group": "Cm", "share_of_atoms": 0.667, "formation_energy_eV_per_atom": -0.487, "structure_is_by_analogy": true}, {"formula": "YAl2", "space_group": "Fd-3m", "share_of_atoms": 0.333, "formation_energy_eV_per_atom": -0.581, "structure_is_from": "the Materials Project"}], "energy_above_that_mixture_meV_per_atom": -2}, "notes_on_the_results": {"notes": ["Another structure of this formula, one built by analogy with a form of SmZnAl, in space group C2/m, lies 4 meV per atom above the crystal, which counts as a tie, and has nearly the same volume.", "Another structure of this formula, one from the Materials Project in space group P6_3/mmc, lies 10 meV per atom above the crystal.", "The relaxed crystal is itself among the listed phases, one built by analogy with a form of HoRhAl.", "DFT often gives a metal weak moments that the real one lacks, so this one's may not be real."]}, "run_times": {"relaxation_and_ground_state": ["The learned potential PET-MAD, first guess at the structure, which DFT may not use (12 atoms): 12 s on 4 vCPUs (AMD EPYC).", "r²SCAN single point, 6 runs (12 atoms): from 17 s (144 k-points, light settings) to 2.0 min (144 k-points, spin-polarised, light settings) on 4 vCPUs (Intel Xeon), summing to 5.0 min.", "r²SCAN single point, 5 runs: from 14 s (12 atoms, 400 k-points) to 29 s (24 atoms, 72 k-points, spin-polarised, light settings) on 16 vCPUs (Intel Xeon), summing to 1.8 min.", "r²SCAN relaxation, 2 runs (12 atoms): 7 s (400 k-points, 4 steps) and 10 s (160 k-points, spin-polarised, 5 steps) on 16 vCPUs (AMD EPYC).", "r²SCAN single point with band energies (12 atoms, 400 k-points, bands at 186 k-points, spin-polarised): 14 s on 16 vCPUs (AMD EPYC).", "Together these used 57 vCPU-minutes."]}}